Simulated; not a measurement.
{"formula": "C4H6FeO6", "space_group": "P2_12_12_1", "property": "refractive index and optical absorption", "method": {"name": "r²SCAN+U+rVV10 by independent particles, moved to HSE06's gap, without excitons, local fields, phonons or spin–orbit coupling", "program": "dft", "known_error": "We have no test on magnets, and in our tests on 54 other crystals with direct gaps over 1.2 eV, it missed the refractive index measured below the gap by 3% on average."}, "notes": ["In a magnet one shift for all transitions is crude, and those within an ion's own shell, which colour many such crystals, are missing.", "The onsets share the error of HSE06's gap. In our tests on 44 magnetic insulators of 3d metals, HSE06 missed the measured gap, mostly an edge of absorption, by 0.7 eV on average, and was usually too wide.", "Coordinates of k are in the reciprocal axes of the conventional cell.", "The remaining notes are on the crystal's structure and ground state.", "In our tests on oxides, the gap in r²SCAN with a U missed measured ones by 0.5 eV on average, and was about as often too wide as too narrow.", "r²SCAN+U+rVV10 can choose the wrong magnetic order, or give one to a crystal that really has none."], "caution": "The crystal's structure or ground state is in some doubt; see the notes after the results.", "structure": {"cell": {"a": 7.857, "b": 8.96, "c": 8.769}, "sites": [["Fe", "4a", 0.0988, 0.0741, 0.3878], ["H", "4a", -0.0044, 0.3394, 0.5328], ["H", "4a", 0.0304, 0.36, 0.3578], ["H", "4a", 0.0965, 0.213, 0.769], ["H", "4a", 0.1309, 0.2425, 0.9653], ["H", "4a", 0.1486, 0.4967, 0.7351], ["H", "4a", 0.2325, 0.5855, 0.9572], ["C", "4a", 0.0895, 0.4446, 0.8351], ["C", "4a", 0.1017, 0.9446, 0.693], ["C", "4a", 0.1525, 0.7228, 0.3189], ["C", "4a", 0.1585, 0.2865, 0.8515], ["O", "4a", 0.077, 0.3147, 0.451], ["O", "4a", 0.0783, 0.8466, 0.3265], ["O", "4a", 0.0783, 0.604, 0.279], ["O", "4a", 0.1241, 0.5313, 0.9666], ["O", "4a", 0.1507, 0.885, 0.8172], ["O", "4a", 0.1996, 0.0044, 0.5988]], "relaxed_in": "r²SCAN+U+rVV10 (U = 2.5 eV on Fe)", "starting_structure": "a measured one from the Crystallography Open Database"}, "values": {"refractive_index_at_long_wavelengths": 1.64, "electronic_permittivity": 2.7, "refractive_index_at_589_nm": 1.66, "refractive_index_at_589_nm_by_polarisation": {"along a": 1.65, "along b": 1.69, "along c": 1.65}, "birefringence_at_long_wavelengths": 0.03, "birefringence_at_589_nm": 0.036, "abbe_number": 41, "onset_of_direct_absorption_at_1_per_μm_eV": 3.76, "onset_above_band_gap_eV": 0.01, "onset_of_direct_absorption_at_10_per_μm_eV": 6.41, "direct_absorption_at_589_nm_per_μm": 0, "efficiency_of_an_ideal_solar_cell_0.5_μm_thick_by_direct_absorption_percent": 0.4}, "ground_state": {"method": "r²SCAN+U+rVV10", "program": "dft", "energy_above_hull_meV_per_atom": 116, "magnetic_order": "antiferromagnetic", "kind_of_order_is_decided_in_this_method": false}, "notes_on_the_results": {"notes": ["Every transition is moved up by 0.67 eV, which makes the least direct gap 3.75 eV, as in HSE06. That is also its band gap, to within 0.02 eV.", "The transition across r²SCAN+U+rVV10's least direct gap, at the zone-boundary point k = (0.5, 0, 0.5), is forbidden or nearly so: its Kane energy 2|p|²/m is under 0.01 eV. No transition at that point up to 3.0 eV higher has a mean Kane energy of 1 eV.", "Some polarisation reaches 1 per μm at 3.75 eV, and each has done so by 3.86 eV. But they don't all reach it at once until 4.63 eV. By axis, it is first reached at 3.76 eV along a, 3.75 eV along b and 3.85 eV along c.", "Up to 11 eV, the mean ε₂, smoothed by 0.1 eV, has peaks of 0.20 at 5.0 eV, 2.1 at 7.3 eV, 1.5 at 9.4 eV and 1.7 at 10.4 eV.", "The remaining notes are on the crystal's structure and ground state.", "The magnetic order is undecided, since the lowest states are too close to rank with confidence.", "The gap depends on the order: in r²SCAN+U+rVV10 and on the same k-points, another state, with a net moment of 4.0 μB per formula unit, has a gap that is 0.10 eV narrower."]}, "run_times": {"this_property": ["HSE06 single point with band energies (68 atoms, 3×3×3 k-mesh, bands at 7 k-points, spin-polarised): 2.2 min on 32 vCPUs (AMD EPYC).", "r²SCAN+U+rVV10 single point with independent-particle optics (68 atoms, 72 k-points, 36-point k-mesh for the optics, 324 bands, k·p interpolation between the k-points, spin-polarised): 3.7 min on 16 vCPUs (AMD EPYC).", "r²SCAN+U+rVV10 single point with independent-particle optics (68 atoms, 72 k-points, 1 k-point for the optics, 113 empty bands, spin-polarised): 7.3 min on 16 vCPUs (AMD EPYC).", "Together these used 4.1 vCPU-hours."]}}